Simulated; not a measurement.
{"material": "Cu(111) on Nb₂C(01−11) (anti-CdI₂ structure)", "family": "metal films on conducting carbides and nitrides", "design": {"metal": "Cu(111)", "substrate": "Nb2C(01-11)"}, "interface": "Cu(111) on Nb₂C(01−11) (anti-CdI₂ structure)", "metal_structure": "fcc", "model": "A clean film on a clean face, at 0 K. It is strained to a common cell with at least six of its atoms to a layer, and never to a smaller one or a multiple of that, even where the two lattices match, so it usually meets the face at many different sites. The work of adhesion is the work to part them, or twice the metal's surface energy if that is less. The contact angle follows from it by the Young–Dupré equation.", "method": "r²SCAN+rVV10 with PAW at 450 eV, in the DFT code. The learned potential PET-MAD searched for the face's reconstruction and the film's placing, and DFT relaxed the lowest that it found, with the ceramic's lower half held and the film's outer layers rigid. There is no dipole correction. Each material's crystal and surface energy, and an insulator's band edges, were calculated once beforehand, and aren't among this design's timed runs.", "check_against_measurements": {"summary": "The work of adhesion was compared with published wetting, mostly read at second hand (Samsonov 1980, Xiao 1996, Nicholas 1998, Frage 2002, and others). Nearly all is of liquid drops, whose works were divided by 0.78, the median ratio of the liquids' measured tensions to the calculated surface energies. Only six pairs on these crystals were scored, too few for a verdict. Changes between Ag, Cu, Co and Ni on TiN were 0.89 J/m² off, against 1.68 for predicting none. The one change of substrate was 2.7 J/m² off, against a single doubtful angle for Co on ZrN, so the least change is supported only for a change of metal. On TiN and TiC, Ag, Cu, Co and Sn came out 0.5 to 1.2 J/m² too high. Pairs that reacted in the laboratory or were disputed were left out, though some are allowed here, such as Co on TiC. The angle was not scored, and the height is unchecked. Those six are all on the rock salt structure. Two that were found later, Cu on Mo₂C and Ag on Ti₂SnC, were missed by 0.1 and 0.2 J/m². The second was calculated to wet fully, so its value is just twice silver's surface energy. The other structures are unchecked, as are films of Sb, Bi and compounds.", "properties": {"work of adhesion": {"bar": "missed, with an error in a change of 1.30 J/m² where at most 0.45 was allowed, on 4 independent changes where 8 were needed", "least_change_taken_as_resolved": "1.5 J/m²"}}}, "known_limit": "The work to part is the strained film's, while the metal's surface energy is the unstrained one. The contact angle, the cap on the work of adhesion and any interface energy therefore mix the two, and may be biased where the strain changes the film's area by over 5%, as it does in this cell. The size of that bias wasn't calculated.", "work_of_adhesion_J_per_m2": 3.26, "work_to_part_J_per_m2": 3.26, "work_to_part_before_sides_relax_J_per_m2": 3.6, "work_to_part_by_PET_MAD_J_per_m2": 2.73, "given_back_as_sides_relax_J_per_m2": {"film": 0.22, "ceramic": 0.11}, "contact_angle_degrees": 41, "metal_surface_energy_J_per_m2": 1.85, "ceramic_surface_energy_mean_of_both_faces_J_per_m2": 2.74, "first_layer_above_highest_ceramic_atom_angstrom": 2.13, "first_layer_to_nearest_ceramic_atom": {"Cu–Nb": {"least_angstrom": 2.52, "mean_angstrom": 2.68, "film_atoms": 14, "film_atoms_near_the_least": 14, "near_means_within_angstrom": 0.35}, "Cu–C": {"least_angstrom": 2.08, "mean_angstrom": 2.98, "film_atoms": 14, "film_atoms_near_the_least": 2, "near_means_within_angstrom": 0.35}}, "in_the_top_angstrom_of_a_cell_of_the_bare_face": "1 C and 2 Nb", "area_angstrom2": 70.8, "film_principal_strains": [-0.0187, -0.0612], "angle_as_laid_between_film_shortest_in_plane_bond_and_face_shortest_repeat_degrees": 19.9, "k_mesh": [4, 2, 1], "crystals": ["Nb₂C is indexed in P-3m1, with a = 3.127 Å, c = 4.972 Å, as DFT relaxed it. It started from the Materials Project's entry mp-2318, which PET-MAD relaxed first."], "structure_relaxed_by_PET_MAD": {"cell_angstrom": [[-6.254, 0.0, 0.0], [0.0, -11.323, 0.0], [0.0, 0.0, 26.981]], "elements": ["Nb", "Nb", "Nb", "Nb", "C", "C", "C", "C", "Nb", "Nb", "Nb", "Nb", "Nb", "Nb", "Nb", "Nb", "C", "C", "C", "C", "Nb", "Nb", "Nb", "Nb", "Nb", "Nb", "Nb", "Nb", "C", "C", "C", "C", "Nb", "Nb", "Nb", "Nb", "Nb", "Nb", "Nb", "Nb", "C", "C", "C", "C", "Nb", "Nb", "Nb", "Nb", "Cu", "Cu", "Cu", "Cu", "Cu", "Cu", "Cu", "Cu", "Cu", "Cu", "Cu", "Cu", "Cu", "Cu", "Cu", "Cu", "Cu", "Cu", "Cu", "Cu", "Cu", "Cu", "Cu", "Cu", "Cu", "Cu", "Cu", "Cu", "Cu", "Cu", "Cu", "Cu", "Cu", "Cu", "Cu", "Cu", "Cu", "Cu", "Cu", "Cu", "Cu", "Cu", "Cu", "Cu", "Cu", "Cu", "Cu", "Cu", "Cu", "Cu", "Cu", "Cu", "Cu", "Cu", "Cu", "Cu"], "positions_angstrom": [[-3.127, -4.595, 5.521], [-0.0, -4.595, 5.521], [-1.564, -10.256, 5.521], [-4.691, -10.256, 5.521], [-4.691, -3.123, 5.5], [-1.564, -3.123, 5.5], [-3.127, -8.785, 5.5], [-0.0, -8.785, 5.5], [-3.127, -1.643, 5.826], [-6.254, -1.643, 5.826], [-1.563, -7.304, 5.826], [-4.69, -7.304, 5.826], [-4.69, -3.311, 7.8], [-1.563, -3.311, 7.8], [-3.126, -8.972, 7.8], [-6.254, -8.972, 7.8], [-3.127, -1.775, 7.972], [0.0, -1.775, 7.972], [-1.563, -7.437, 7.972], [-4.69, -7.437, 7.972], [-4.69, -0.248, 8.168], [-1.564, -0.248, 8.168], [-3.127, -5.909, 8.168], [0.0, -5.909, 8.168], [-3.134, -1.985, 10.146], [-0.014, -2.005, 10.18], [-1.553, -7.646, 10.172], [-4.681, -7.654, 10.192], [-4.705, -0.469, 10.36], [-1.571, -0.465, 10.371], [-3.118, -6.125, 10.391], [0.013, -6.139, 10.404], [-4.687, -4.611, 10.499], [-1.54, -4.616, 10.506], [-3.14, -10.272, 10.49], [-6.266, -10.262, 10.47], [-4.72, -0.656, 12.519], [-1.561, -0.627, 12.557], [-3.119, -6.299, 12.588], [-6.235, -6.301, 12.622], [-4.646, -4.746, 12.707], [-1.52, -4.773, 12.754], [-3.16, -10.463, 12.709], [-6.278, -10.448, 12.683], [-3.042, -3.279, 12.753], [-6.216, -3.306, 12.972], [-1.59, -8.981, 12.84], [-4.724, -8.992, 12.908], [-1.977, -3.933, 15.141], [-5.975, -3.083, 15.506], [-3.847, -2.203, 14.946], [-2.375, -6.322, 15.186], [-0.159, -5.487, 15.339], [-4.26, -4.705, 14.759], [-2.891, -8.673, 15.166], [-0.588, -7.916, 15.066], [-4.645, -7.117, 14.963], [-3.318, -11.09, 14.726], [-1.09, -10.368, 15.173], [-5.111, -9.577, 15.405], [-1.562, -12.884, 15.072], [-5.608, -11.988, 15.168], [-3.493, -3.572, 17.08], [-1.261, -2.774, 17.36], [-5.222, -1.939, 17.417], [-3.908, -5.988, 17.128], [-1.682, -5.192, 17.339], [-5.677, -4.416, 17.429], [-4.329, -8.404, 17.345], [-2.1, -7.619, 17.318], [-6.122, -6.839, 17.319], [-4.794, -10.884, 17.359], [-2.58, -10.062, 17.21], [-0.344, -9.247, 17.323], [-3.018, -12.459, 17.114], [-0.788, -11.687, 17.271], [-4.853, -3.282, 19.425], [-2.62, -2.474, 19.425], [-0.386, -1.665, 19.425], [-5.3, -5.709, 19.425], [-3.066, -4.9, 19.425], [-0.833, -4.091, 19.425], [-5.746, -8.135, 19.425], [-3.513, -7.326, 19.425], [-1.279, -6.517, 19.425], [-6.193, -10.561, 19.425], [-3.96, -9.752, 19.425], [-1.726, -8.944, 19.425], [-4.406, -12.179, 19.425], [-2.173, -11.37, 19.425], [-2.173, -3.822, 21.481], [-6.193, -3.013, 21.481], [-3.96, -2.204, 21.481], [-2.62, -6.248, 21.481], [-0.386, -5.439, 21.481], [-4.406, -4.63, 21.481], [-3.066, -8.674, 21.481], [-0.833, -7.865, 21.481], [-4.853, -7.056, 21.481], [-3.513, -11.1, 21.481], [-1.279, -10.292, 21.481], [-5.3, -9.483, 21.481], [-1.726, -12.718, 21.481], [-5.746, -11.909, 21.481]]}, "structure_relaxed_by_DFT": {"cell_angstrom": [[-6.254, 0.0, 0.0], [0.0, -11.323, 0.0], [0.0, 0.0, 26.981]], "elements": ["Nb", "Nb", "Nb", "Nb", "C", "C", "C", "C", "Nb", "Nb", "Nb", "Nb", "Nb", "Nb", "Nb", "Nb", "C", "C", "C", "C", "Nb", "Nb", "Nb", "Nb", "Nb", "Nb", "Nb", "Nb", "C", "C", "C", "C", "Nb", "Nb", "Nb", "Nb", "Nb", "Nb", "Nb", "Nb", "C", "C", "C", "C", "Nb", "Nb", "Nb", "Nb", "Cu", "Cu", "Cu", "Cu", "Cu", "Cu", "Cu", "Cu", "Cu", "Cu", "Cu", "Cu", "Cu", "Cu", "Cu", "Cu", "Cu", "Cu", "Cu", "Cu", "Cu", "Cu", "Cu", "Cu", "Cu", "Cu", "Cu", "Cu", "Cu", "Cu", "Cu", "Cu", "Cu", "Cu", "Cu", "Cu", "Cu", "Cu", "Cu", "Cu", "Cu", "Cu", "Cu", "Cu", "Cu", "Cu", "Cu", "Cu", "Cu", "Cu", "Cu", "Cu", "Cu", "Cu", "Cu", "Cu"], "positions_angstrom": [[-3.127, -4.595, 5.521], [-0.0, -4.595, 5.521], [-1.564, -10.256, 5.521], [-4.691, -10.256, 5.521], [-4.691, -3.123, 5.5], [-1.564, -3.123, 5.5], [-3.127, -8.785, 5.5], [-0.0, -8.785, 5.5], [-3.127, -1.643, 5.826], [-6.254, -1.643, 5.826], [-1.563, -7.304, 5.826], [-4.69, -7.304, 5.826], [-4.69, -3.311, 7.8], [-1.563, -3.311, 7.8], [-3.126, -8.972, 7.8], [-6.254, -8.972, 7.8], [-3.127, -1.775, 7.972], [0.0, -1.775, 7.972], [-1.563, -7.437, 7.972], [-4.69, -7.437, 7.972], [-4.69, -0.248, 8.168], [-1.564, -0.248, 8.168], [-3.127, -5.909, 8.168], [0.0, -5.909, 8.168], [-3.134, -1.971, 10.139], [-0.014, -1.987, 10.172], [-1.555, -7.636, 10.17], [-4.686, -7.64, 10.179], [-4.704, -0.445, 10.353], [-1.577, -0.442, 10.356], [-3.118, -6.104, 10.374], [0.011, -6.113, 10.39], [-4.685, -4.584, 10.511], [-1.54, -4.588, 10.513], [-3.146, -10.248, 10.504], [-6.27, -10.236, 10.486], [-4.733, -0.597, 12.518], [-1.567, -0.57, 12.545], [-3.116, -6.232, 12.567], [-6.233, -6.242, 12.599], [-4.664, -4.711, 12.713], [-1.53, -4.726, 12.768], [-3.168, -10.425, 12.719], [-6.288, -10.407, 12.694], [-3.071, -3.24, 12.741], [-6.23, -3.261, 12.955], [-1.599, -8.94, 12.842], [-4.727, -8.95, 12.903], [-1.946, -3.942, 15.057], [-5.957, -3.067, 15.452], [-3.832, -2.171, 14.923], [-2.354, -6.329, 15.152], [-0.137, -5.48, 15.313], [-4.244, -4.685, 14.753], [-2.87, -8.664, 15.162], [-0.561, -7.896, 15.027], [-4.62, -7.103, 14.896], [-3.298, -11.078, 14.717], [-1.067, -10.356, 15.133], [-5.093, -9.571, 15.369], [-1.546, -12.883, 15.011], [-5.595, -11.979, 15.17], [-3.474, -3.568, 17.02], [-1.246, -2.771, 17.299], [-5.213, -1.936, 17.367], [-3.896, -5.984, 17.099], [-1.668, -5.184, 17.288], [-5.665, -4.401, 17.378], [-4.32, -8.397, 17.301], [-2.086, -7.609, 17.287], [-6.108, -6.83, 17.278], [-4.782, -10.879, 17.308], [-2.565, -10.053, 17.18], [-0.333, -9.239, 17.276], [-3.002, -12.452, 17.103], [-0.777, -11.682, 17.237], [-4.858, -3.287, 19.369], [-2.625, -2.478, 19.369], [-0.391, -1.669, 19.369], [-5.305, -5.713, 19.369], [-3.072, -4.904, 19.369], [-0.838, -4.096, 19.369], [-5.752, -8.139, 19.369], [-3.518, -7.33, 19.369], [-1.285, -6.522, 19.369], [-6.198, -10.566, 19.369], [-3.965, -9.757, 19.369], [-1.731, -8.948, 19.369], [-4.412, -12.183, 19.369], [-2.178, -11.374, 19.369], [-2.178, -3.826, 21.425], [-6.198, -3.017, 21.425], [-3.965, -2.208, 21.425], [-2.625, -6.252, 21.425], [-0.391, -5.443, 21.425], [-4.412, -4.635, 21.425], [-3.072, -8.678, 21.425], [-0.838, -7.87, 21.425], [-4.858, -7.061, 21.425], [-3.518, -11.105, 21.425], [-1.285, -10.296, 21.425], [-5.305, -9.487, 21.425], [-1.731, -12.722, 21.425], [-5.752, -11.914, 21.425]]}, "run_times": ["search of a film's placings with PET-MAD (104 atoms): 66 s on 16 vCPUs (Intel Xeon).", "r²SCAN+rVV10 relaxation of a slab, 5 runs (48 to 104 atoms): 19 to 351 s each on 16 vCPUs (AMD EPYC, Intel Xeon)."]}